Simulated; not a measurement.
{"formula": "CuH10As4O16", "space_group": "P-1", "property": "Bader charges", "method": {"name": "r²SCAN+U+rVV10 (U = 3 eV on Cu), with Bader's analysis of the density", "program": "our DFT code", "known_error": "In our tests on over 100 crystals, our DFT code's and VASP's mean charges of an element differed by 0.01 e in the median, and by about 0.3 e at most, in perchlorates, where our DFT code's match a calculation with all the electrons."}, "notes": ["A Bader charge is not an oxidation state: in a salt it's usually smaller, and in an alloy it also counts how the atoms share the space.", "Our own script averages the atoms' charges, and gives any maximum of the density on a bond between two like atoms of a non-metal or metalloid to those atoms.", "The remaining notes are on the crystal's structure and ground state.", "In our tests on ten oxides and oxychlorides of divalent Cu, the gap in r²SCAN with a U missed measured ones by 0.4 eV on average, and was from 1.0 too narrow to 0.4 too wide.", "r²SCAN+U+rVV10 can choose the wrong magnetic order, or give one to a crystal that really has none."], "structure": {"cell": {"a": 5.364, "b": 7.506, "c": 8.076, "alpha": 105.92, "beta": 97.73, "gamma": 93.84}, "sites": [["Cu", "1a", 0, 0, 0], ["H", "2i", 0.0217, 0.4102, 0.2157], ["H", "2i", 0.0948, 0.1103, 0.427], ["H", "2i", 0.3336, 0.288, 0.927], ["H", "2i", 0.4139, 0.9609, 0.3042], ["H", "2i", 0.4348, 0.4598, 0.3446], ["As", "2i", 0.04, 0.2827, 0.6995], ["As", "2i", 0.4156, 0.8089, 0.7909], ["O", "2i", 0.1029, 0.2448, 0.4914], ["O", "2i", 0.1134, 0.904, 0.2735], ["O", "2i", 0.1348, 0.5317, 0.2646], ["O", "2i", 0.1425, 0.789, 0.8659], ["O", "2i", 0.3154, 0.3633, 0.842], ["O", "2i", 0.3299, 0.1554, 0.0544], ["O", "2i", 0.4104, 0.9753, 0.6817], ["O", "2i", 0.4111, 0.6008, 0.6361]], "relaxed_in": "r²SCAN+U+rVV10 (U = 3 eV on Cu)", "starting_structure": "a calculated one from the Materials Project"}, "values": {"mean_charges_e": {"Cu": 1.33, "H": 0.66, "As": 2.85, "O": -1.21}, "mean_basin_volumes_Å3": {"Cu": 9.5, "H": 1.5, "As": 7.6, "O": 15.8}}, "ground_state": {"method": "r²SCAN+U+rVV10", "program": "our DFT code", "energy_above_hull_meV_per_atom": 6, "magnetic_order": "antiferromagnetic"}, "run_times": {"this_property": ["Our DFT code, r²SCAN+U+rVV10 single point with Bader charges (62 atoms, 72 k-points, spin-polarised): 2.8 min on 16 vCPUs (AMD EPYC)."]}}